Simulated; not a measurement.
{"formula": "Mg14ZnCoO16", "space_group": "P4/mmm", "property": "electric field gradients and quadrupole couplings", "method": {"name": "r²SCAN+U (U = 2.3 eV on Co)", "program": "dft", "known_error": "In our tests on 74 crystals, none a known magnet or with a U, 83 quadrupole couplings lay typically 10% from the measured ones, but small ones can be far off, and in four salts with nearly degenerate d orbitals Fe's Mössbauer splittings were mostly 1.6 to 3 times too large."}, "notes": ["The gradients are for atoms at rest. Vzz is the tensor's principal value of largest size. A coupling is the size of eQVzz/h, for the isotope's tabulated quadrupole moment Q (Stone, IAEA, INDC(NDS)-0833, 2021). A site's number counts its element's sites in the structure's order.", "The remaining notes are on the crystal's structure and ground state.", "In our tests on oxides, the gap in r²SCAN with a U missed measured ones by 0.5 eV on average, and was about as often too wide as too narrow.", "r²SCAN+U can choose the wrong magnetic order, or give one to a crystal that really has none."], "caution": "Some of these results are doubtful; see the notes after them.", "values": {"sites": {"Mg1": {"Vzz_1e21_V_per_m2": 0.114, "asymmetry": 0.24, "isotope": "25Mg", "quadrupole_coupling_size_MHz": 0.548, "highest_NQR_line_MHz": 0.163}, "Mg2": {"Vzz_1e21_V_per_m2": 0.133, "asymmetry": 0.24, "isotope": "25Mg", "quadrupole_coupling_size_MHz": 0.638, "highest_NQR_line_MHz": 0.189}, "Mg3": {"Vzz_1e21_V_per_m2": -0.039, "asymmetry": 0.24, "isotope": "25Mg", "quadrupole_coupling_size_MHz": 0.188, "highest_NQR_line_MHz": 0.056}, "Mg4": {"Vzz_1e21_V_per_m2": -0.052, "asymmetry": 0.28, "isotope": "25Mg", "quadrupole_coupling_size_MHz": 0.248, "highest_NQR_line_MHz": 0.073}, "Zn": {"Vzz_1e21_V_per_m2": -0.26, "asymmetry": 0.02, "isotope": "67Zn", "quadrupole_coupling_size_MHz": 0.767, "highest_NQR_line_MHz": 0.23}, "Co": {"Vzz_1e21_V_per_m2": 10.7, "asymmetry": 0.1, "Vzz_axis": "at 55° to its shortest bond (to O)", "isotope": "59Co", "quadrupole_coupling_size_MHz": 109, "highest_NQR_line_MHz": 23.4}, "O1": {"Vzz_1e21_V_per_m2": 3.7, "asymmetry": 0.0, "isotope": "17O", "quadrupole_coupling_size_MHz": 2.29, "highest_NQR_line_MHz": 0.686}, "O2": {"Vzz_1e21_V_per_m2": 3.64, "asymmetry": 0.34, "isotope": "17O", "quadrupole_coupling_size_MHz": 2.25, "highest_NQR_line_MHz": 0.661}, "O3": {"Vzz_1e21_V_per_m2": -0.09, "asymmetry": 0.11, "isotope": "17O", "quadrupole_coupling_size_MHz": 0.056, "highest_NQR_line_MHz": 0.017}, "O4": {"Vzz_1e21_V_per_m2": 0.111, "asymmetry": 0.96, "isotope": "17O", "quadrupole_coupling_size_MHz": 0.068, "highest_NQR_line_MHz": 0.018}, "O5": {"Vzz_1e21_V_per_m2": 1.7, "asymmetry": 0.01, "isotope": "17O", "quadrupole_coupling_size_MHz": 1.05, "highest_NQR_line_MHz": 0.316}, "O6": {"Vzz_1e21_V_per_m2": 1.66, "asymmetry": 0.31, "isotope": "17O", "quadrupole_coupling_size_MHz": 1.03, "highest_NQR_line_MHz": 0.303}}}, "structure": {"cell": {"a": 8.426, "c": 4.213}, "sites": [["Mg", "2e", 0, 0.5, 0.5], ["Mg", "4k", 0.25, 0.25, 0.5], ["Mg", "4l", 0.25, 0, 0], ["Mg", "4n", 0.25, 0.5, 0], ["Zn", "1b", 0, 0, 0.5], ["Co", "1d", 0.5, 0.5, 0.5], ["O", "1a", 0, 0, 0], ["O", "1c", 0.5, 0.5, 0], ["O", "2f", 0, 0.5, 0], ["O", "4j", 0.25, 0.25, 0], ["O", "4m", 0.2528, 0, 0.5], ["O", "4o", 0.2472, 0.5, 0.5]], "relaxed_in": "r²SCAN+U (U = 2.3 eV on Co)", "starting_structure": "a calculated one from the Materials Project"}, "ground_state": {"method": "r²SCAN+U", "program": "dft", "energy_above_hull_meV_per_atom": 6, "magnetic_order": "antiferromagnetic"}, "notes_on_the_results": {"notes": ["By Löwdin's projections, Co's d orbitals hold 7.29 electrons, and dxy + dx²−y² − (dxz + dyz)/2 − dz² is +0.41, with z along the axis of Vzz. These counts move charge from anions to cations, so they compare only between sites with like neighbours, and to about 0.03 electron. A positive imbalance makes Vzz more positive, but uneven p orbitals, which aren't counted, often outweigh it.", "The gradients are those of the magnetic state, whose order, uneven filling of the orbitals or slight distortion can give a site a gradient or an asymmetry that the structure's symmetry forbids. Where it makes a site's atoms differ, the largest is given. Vzz runs from +0.12 to +0.13 at Mg2. An NQR line leaves out the hyperfine field of that order, which would split it.", "Where the asymmetry is near 1, Vzz's sign and axis say little.", "The remaining notes are on the crystal's structure and ground state.", "The electrons with a U may settle in several states, and this is the lowest that a search found in this cell."]}, "run_times": {"this_property": ["r²SCAN+U single point with electric field gradients (64 atoms, 72 k-points, spin-polarised): 78 s on 16 vCPUs (AMD EPYC).", "r²SCAN+U single point (64 atoms, 72 k-points, spin-polarised): 5.4 min on 16 vCPUs (AMD EPYC).", "Together these used 1.8 vCPU-hours."]}}